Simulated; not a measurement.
{"material": "amorphous Ge₃₀As₇S₃₅Te₂₈", "family": "infrared chalcogenide glasses", "design": {"base": "S", "second": "Ge", "second_percent": 30, "third": "As", "third_percent": 7, "fourth": "Te", "fourth_percent": 28}, "nominal_atomic_percent": {"As": 7.0, "Ge": 30.0, "S": 35.0, "Te": 28.0}, "method": "One cell of this glass, which learned potentials quenched from the melt and DFT then relaxed. One cell's values scatter about the glass's. The melts were cooled under a load, which was chosen to bring six trial glasses near their measured densities. So fast a quench leaves more disorder than a real glass has, and the composition may really crystallise or unmix. VASP then calculated the cells in r²SCAN+rVV10 at one k-point, without spin. A cell counts as relaxed if no force is over 0.15 eV/Å. A learned potential proposes how the ions follow a strain or a field, and directions in which it slides are pinned. That can leave one cell's modulus a fifth too high. The moduli are Voigt's averages, an upper bound. Neighbours are counted within 0.4 Å of the sum of their covalent radii but not across four-membered rings, and their means are over the atoms. The mean bond length averages each kind of bond's median. The formation energy is from the elements' crystals and molecules, whose runs had their own cutoff and k-meshes, with no correction. The electrons' responses are plain r²SCAN's. The spectrum is of independent electrons on a finer mesh, with the empty bands raised by HSE06's shift. Tauc's line is fitted where α is 100,000 to 400,000 per cm. The index is at 1550 nm, from that spectrum alone. The index leaves out the defects' absorption, below the Tauc gap or under 0.25 eV in r²SCAN. A nearly gapless cell's index can be a fifth from the others'.", "check_against_measurements": {"summary": "Against measurements on chalcogenide films and glasses, this method's mean error, and its root-mean-square error in a change, were: density 3% low and 4% (32 cases, and 1 with no value); Young's modulus 14% low and 20% (32 cases); index 7% high and 11% (18 cases); dielectric constant κ 4% high and 24% (8 cases, and 2 with no value); Tauc gap 22% low and 29% (27 cases). Over amorphous materials of all sorts, they were 1% high and 2% for 50 bond lengths, and 1% high and 13% for 53 coordination numbers. Between like materials the Tauc gap did no better than predicting no change. There were too few cases to judge dielectric constant κ. No formation energy or thermal conductivity was compared.", "properties": {"density": {"bar": "met", "least_change_taken_as_resolved": "10%"}, "Young's modulus": {"bar": "missed, with an error in a change of 20%, against a bar of 13% and 44% for predicting no change", "least_change_taken_as_resolved": "22%"}, "refractive index": {"bar": "missed, with an error in a change of 11%, against a bar of 3.5% and 22% for predicting no change", "least_change_taken_as_resolved": "13%"}, "mean bond length": {"bar": "missed, with an error in a change of 2.7% among films, against a bar of 2% and 22% for predicting no change", "least_change_taken_as_resolved": "4%"}, "mean coordination number": {"bar": "missed, with an error in a change of 13% (15% among films), against a bar of 10% and 69% for predicting no change", "least_change_taken_as_resolved": "17%"}}, "failed": {"Tauc gap, between like materials": "an error in a change of 29%, against a bar of 9% and 24% for predicting no change"}}, "atoms_in_the_cell": {"As": 8, "Ge": 30, "S": 35, "Te": 28}, "density_g_per_cm3": 4.074, "youngs_modulus_gpa": 17.407, "mean_coordination": 2.673, "mean_bond_length_angstrom": 2.427, "formation_energy_ev_per_atom": -0.101, "static_dielectric_constant": 11.412, "refractive_index": 2.899, "tauc_gap_ev": 1.103, "bulk_modulus_gpa": 14.639, "shear_modulus_gpa": 6.686, "electronic_dielectric_constant": 7.825, "hse06_gap_between_levels_at_gamma_ev": 1.102, "failures": [], "structure_from_the_learned_potential": {"cubic_cell_side_angstrom": 14.355, "positions_angstrom": {"As": [[12.356, 6.629, 2.289], [13.38, 13.229, 6.715], [11.558, 5.221, 7.606], [5.273, 0.178, 13.781], [3.644, 2.014, 4.053], [1.92, 2.075, 10.774], [13.539, 4.185, 3.873], [12.911, 1.816, 4.373]], "Ge": [[1.952, 6.645, 14.311], [10.511, 0.169, 9.881], [5.79, 9.816, 0.81], [0.337, 11.084, 7.367], [3.088, 10.652, 3.496], [5.642, 3.463, 4.186], [6.728, 9.152, 12.375], [2.078, 0.719, 12.826], [2.691, 6.897, 8.509], [3.164, 1.353, 6.448], [10.564, 3.882, 9.48], [8.64, 1.075, 13.05], [9.54, 2.534, 4.151], [6.503, 1.019, 1.363], [9.62, 10.026, 9.836], [11.143, 6.816, 9.46], [9.933, 8.371, 2.959], [7.701, 4.662, 7.154], [0.236, 0.199, 0.03], [4.237, 9.43, 6.816], [3.798, 12.82, 8.286], [12.907, 12.288, 11.514], [4.276, 6.805, 11.617], [11.866, 2.327, 0.374], [5.658, 6.002, 6.673], [8.201, 10.907, 3.306], [0.318, 3.547, 1.803], [2.109, 13.139, 10.053], [9.302, 12.136, 7.682], [1.337, 5.206, 11.121]], "S": [[7.995, 8.773, 4.018], [4.56, 10.923, 5.19], [6.073, 8.15, 7.092], [0.679, 1.324, 1.935], [13.198, 4.097, 0.215], [2.346, 8.206, 6.729], [5.257, 5.668, 4.498], [4.037, 7.233, 13.757], [11.257, 2.315, 5.788], [11.583, 1.457, 2.47], [0.778, 5.848, 9.015], [5.031, 10.445, 13.15], [0.545, 6.666, 12.578], [0.671, 0.478, 9.748], [8.494, 0.11, 0.728], [4.033, 5.192, 7.974], [12.576, 0.593, 13.514], [3.136, 8.172, 10.272], [7.811, 10.636, 11.158], [2.852, 13.486, 6.357], [4.339, 10.68, 8.65], [9.573, 13.818, 11.81], [9.264, 0.116, 8.059], [11.721, 2.027, 9.982], [11.319, 5.266, 11.071], [6.419, 7.189, 11.238], [3.541, 1.464, 14.334], [0.209, 3.344, 11.475], [11.897, 12.848, 9.488], [7.469, 8.544, 0.073], [6.502, 11.593, 1.96], [3.527, 4.711, 11.323], [9.16, 7.783, 9.551], [11.769, 7.811, 4.162], [3.096, 13.248, 12.049]], "Te": [[0.871, 2.462, 7.072], [7.311, 2.387, 5.925], [9.835, 3.306, 13.499], [4.145, 8.507, 2.417], [5.308, 0.01, 3.542], [4.648, 1.912, 8.562], [12.39, 9.663, 7.469], [13.153, 8.282, 10.226], [9.654, 5.882, 5.995], [7.716, 12.573, 5.406], [11.321, 11.795, 5.911], [9.851, 6.231, 1.539], [14.281, 13.066, 4.256], [7.964, 3.952, 9.616], [6.372, 1.927, 12.159], [0.51, 12.048, 0.576], [9.451, 14.118, 3.847], [2.615, 4.537, 1.264], [1.028, 8.562, 1.433], [10.452, 10.695, 1.961], [1.349, 4.513, 5.295], [0.599, 10.358, 4.294], [6.052, 13.941, 8.669], [0.638, 11.054, 10.196], [3.003, 12.707, 1.846], [6.661, 3.579, 1.788], [12.769, 8.53, 0.498], [11.526, 9.848, 11.821]]}}, "structure_relaxed_by_dft": {"cubic_cell_side_angstrom": 14.496, "positions_angstrom": {"As": [[12.298, 6.568, 2.408], [13.454, 13.355, 6.66], [11.679, 5.423, 7.769], [5.37, 0.146, 13.921], [3.724, 2.172, 4.016], [2.078, 2.075, 10.971], [13.766, 4.169, 3.805], [13.055, 1.825, 4.401]], "Ge": [[1.908, 6.62, 14.401], [10.613, 0.245, 9.889], [5.701, 9.835, 0.988], [0.312, 11.221, 7.318], [2.925, 10.621, 3.555], [5.76, 3.583, 4.18], [6.815, 9.209, 12.759], [2.091, 0.612, 12.955], [2.715, 6.951, 8.565], [3.23, 1.403, 6.398], [10.758, 3.962, 9.582], [8.666, 1.114, 13.15], [9.739, 2.553, 4.012], [6.543, 1.06, 1.367], [9.775, 10.176, 10.199], [11.349, 6.921, 9.722], [9.956, 8.528, 3.034], [7.808, 4.752, 7.271], [0.208, 0.112, 14.49], [4.207, 9.527, 6.884], [3.888, 13.008, 8.286], [13.146, 12.599, 11.481], [4.31, 6.934, 11.745], [11.962, 2.277, 0.362], [5.744, 6.081, 6.747], [8.14, 10.999, 3.419], [0.348, 3.473, 1.712], [2.22, 13.317, 10.07], [9.315, 12.339, 7.798], [1.44, 5.248, 11.199]], "S": [[8.067, 8.896, 4.207], [4.425, 10.997, 5.229], [6.05, 8.25, 7.21], [0.67, 1.242, 1.899], [13.282, 4.058, 0.204], [2.31, 8.32, 6.833], [5.487, 5.801, 4.529], [3.967, 7.337, 13.881], [11.392, 2.497, 5.728], [11.766, 1.344, 2.459], [0.832, 5.85, 9.097], [5.082, 10.514, 13.439], [0.581, 6.723, 12.609], [0.83, 0.566, 9.814], [8.526, 0.116, 0.687], [3.998, 5.24, 7.893], [12.669, 0.531, 13.636], [3.218, 8.263, 10.293], [8.118, 10.689, 11.806], [2.853, 13.666, 6.392], [4.441, 10.855, 8.667], [9.638, 14.064, 11.833], [9.419, 0.223, 8.028], [11.874, 2.072, 10.035], [11.648, 5.242, 11.193], [6.478, 7.345, 11.472], [3.523, 1.197, 0.093], [0.377, 3.363, 11.664], [11.965, 13.027, 9.518], [7.343, 8.468, 0.357], [6.372, 11.634, 2.151], [3.653, 4.821, 11.343], [9.4, 7.871, 10.086], [11.82, 7.936, 4.188], [3.174, 13.343, 12.096]], "Te": [[0.942, 2.512, 7.028], [7.48, 2.519, 5.879], [9.929, 3.304, 13.642], [4.025, 8.484, 2.504], [5.39, 0.14, 3.59], [4.733, 1.995, 8.488], [12.488, 9.826, 7.631], [13.406, 8.397, 10.312], [9.738, 6.11, 6.218], [7.822, 12.793, 5.382], [11.355, 11.894, 5.993], [9.753, 6.287, 1.751], [14.309, 13.098, 4.22], [8.15, 3.895, 9.689], [6.362, 2.029, 12.369], [0.548, 12.067, 0.523], [9.651, 14.24, 3.822], [2.633, 4.408, 0.988], [0.855, 8.452, 1.434], [10.357, 10.911, 2.062], [1.393, 4.579, 5.272], [0.389, 10.355, 4.221], [6.153, 14.154, 8.586], [0.654, 11.294, 10.146], [2.992, 12.64, 1.843], [6.686, 3.638, 1.73], [12.748, 8.291, 0.472], [12.003, 10.098, 12.005]]}}, "run_times": ["melt and quench on a learned NEP in LAMMPS, and an anneal on PET-MAD-S 1.6, 6 runs (99 to 101 atoms): 911 to 1,229 s each on 4 vCPUs (AMD EPYC).", "r²SCAN+rVV10 relaxation in VASP, 6 runs (99 to 101 atoms): 568 to 1,774 s each on 16 vCPUs (AMD EPYC, Intel Xeon).", "r²SCAN response to a field in VASP, 4 runs (99 to 101 atoms): 1,938 to 3,094 s each on 16 vCPUs (AMD EPYC).", "r²SCAN+rVV10 force constants in VASP, 4 runs (99 to 101 atoms): 505 to 975 s each on 16 vCPUs (AMD EPYC).", "r²SCAN+rVV10 elastic constants in VASP, 6 runs (99 to 101 atoms): 833 to 1,406 s each on 16 vCPUs (AMD EPYC, Intel Xeon).", "HSE06 levels in VASP, 4 runs (99 to 101 atoms): 183 to 191 s each on 16 vCPUs (AMD EPYC, Intel Xeon).", "r²SCAN optical spectrum in VASP, 4 runs (99 to 101 atoms): 649 to 965 s each on 16 vCPUs (AMD EPYC, Intel Xeon)."]}